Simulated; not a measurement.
{"formula": "La3YIr2", "space_group": "C2/m", "property": "a calculation that gave no result", "of": {"calculation": "a core-hole calculation", "settings": {"element": "La"}}, "method": {"name": "a core-hole calculation in r²SCAN, for the crystal as relaxed in r²SCAN", "program": "VASP 6.6.1"}, "caution": "The crystal's structure or ground state is in some doubt; see the notes after the results.", "structure": {"cell": {"a": 17.097, "b": 4.357, "c": 11.545, "beta": 119.02}, "sites": [["La", "4i", 0.048, 0, 0.2325], ["La", "4i", 0.2117, 0, 0.5945], ["La", "4i", 0.3296, 0, 0.9737], ["Y", "4i", 0.4236, 0, 0.3361], ["Ir", "4i", 0.138, 0, 0.8384], ["Ir", "4i", 0.384, 0, 0.5719]], "relaxed_in": "r²SCAN", "starting_structure": "a calculated one from the Alexandria database"}, "ground_state": {"method": "r²SCAN", "program": "our DFT code", "energy_above_hull_meV_per_atom": 21, "magnetic_order": "ferromagnetic"}, "notes_on_the_results": {"notes": ["The electrons did not reach self-consistency.", "The remaining notes are on the crystal's structure and ground state.", "DFT often gives a metal weak moments that the real one lacks, so this one's may not be real."]}, "run_times": {"this_calculation": ["VASP, r²SCAN ground state with its core levels (12 atoms, 240 k-points, spin-polarised): 23 min on 16 vCPUs (Intel Xeon).", "VASP, r²SCAN ΔSCF core-level binding energy from a ground state and a core-hole run (36 atoms, 24 k-points, spin-polarised): 3.4 h on 16 vCPUs (AMD EPYC).", "VASP, r²SCAN ΔSCF core-level binding energy from a ground state and a core-hole run, with its SCF unconverged (36 atoms, 24 k-points, spin-polarised): 6.2 h on 16 vCPUs (AMD EPYC).", "Together these used 160 vCPU-hours."]}}